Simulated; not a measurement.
{"formula": "Mo2Se3S", "space_group": "P3m1", "property": "electronic permittivity and Born charges", "method": {"name": "HSE06 perturbation theory, with the ions held, on the structure from r²SCAN+rVV10", "program": "dft", "known_error": "In our tests of HSE06 on 19 crystals without moments, the electronic permittivity was typically 2% from the measured one, and at worst 35% too low."}, "notes": ["Those differ slightly, which adds to the error of any difference between the runs, and can by itself fail a check.", "The indices and the reflectance, at normal incidence, hold well below the gap and above the vibrations, and the polarisability is by Clausius and Mossotti's relation. A single permittivity is a mean over directions, and the single index and the reflectance follow from the mean electronic permittivity. The principal indices are listed lowest first, and the birefringence is their spread.", "Tensors have x along a and y in the plane of a and b, and a Born tensor is that of the atom at its site's listed position, with a row for each direction of the field. An element's sites are numbered in the structure's order.", "The structure's stability wasn't tested in HSE06."], "caution": "Some of these results are doubtful; see the notes after them.", "structure": {"cell": {"a": 3.271, "c": 12.923}, "sites": [["Mo", "1a", 0, 0, 0], ["Mo", "1b", "1/3", "2/3", 0.4902], ["Se", "1a", 0, 0, 0.361], ["Se", "1a", 0, 0, 0.6193], ["Se", "1b", "1/3", "2/3", 0.8699], ["S", "1b", "1/3", "2/3", 0.117]], "relaxed_in": "r²SCAN+rVV10", "starting_structure": "a calculated one from the Open Quantum Materials Database"}, "values": {"electronic_permittivity": 12.3, "refractive_index": 3.51, "principal_refractive_indices": [2.493, 3.92, 3.92], "birefringence": 1.426, "reflectance_below_the_gap": 0.31, "electronic_polarisability_Å3_per_formula_unit": 22.6, "electronic_permittivity_tensor": [[15.4, 0, 0], [0, 15.4, 0], [0, 0, 6.22]], "born_charges_e": [{"site": "Mo1", "mean": -1.14, "tensor": [[-1.38, 0, 0], [0, -1.38, 0], [0, 0, -0.66]]}, {"site": "Mo2", "mean": -1.45, "tensor": [[-1.83, 0, 0], [0, -1.83, 0], [0, 0, -0.71]]}, {"site": "Se1", "mean": 0.76, "tensor": [[0.92, 0, 0], [0, 0.92, 0], [0, 0, 0.44]]}, {"site": "Se2", "mean": 0.68, "tensor": [[0.9, 0, 0], [0, 0.9, 0], [0, 0, 0.25]]}, {"site": "Se3", "mean": 0.8, "tensor": [[0.97, 0, 0], [0, 0.97, 0], [0, 0, 0.46]]}, {"site": "S", "mean": 0.35, "tensor": [[0.42, 0, 0], [0, 0.42, 0], [0, 0, 0.22]]}]}, "ground_state": {"method": "r²SCAN+rVV10", "program": "dft", "energy_above_hull_meV_per_atom": 7, "magnetic_order": "none"}, "notes_on_the_results": {"notes": ["The field's k-mesh was a little too coarse. So HSE06's response is corrected by two thirds of the change that r²SCAN shows from that mesh to a converged one, since HSE06's electronic permittivity changed by about that share in our tests. Uncorrected, the mean electronic permittivity is 12.20.", "Where the gap without exact exchange is narrow or closed, as it is here, HSE06's electronic permittivity can be far off.", "The remaining notes are on the crystal's structure and ground state.", "At its size, the gap in r²SCAN+rVV10 is typically 20 to 40% too narrow, by our tests, and can be under half the real one."]}, "run_times": {"this_property": ["HSE06 single point (6 atoms, 98 k-points): 15 s on 16 vCPUs (AMD EPYC).", "HSE06 DFPT permittivity and Born charges with their ground state (6 atoms, 98 k-points): 4.1 min on 16 vCPUs (AMD EPYC).", "r²SCAN DFPT permittivity and Born charges with their ground state (6 atoms, 98 k-points): 58 s on 4 vCPUs (AMD EPYC).", "r²SCAN DFPT permittivity and Born charges with their ground state (6 atoms, 225 k-points, further k-points of its own for the field's response): 12 s on 16 vCPUs (AMD EPYC).", "Together these used 76 vCPU-minutes."]}}